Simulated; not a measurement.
{"formula": "K3Cu(CN)4", "space_group": "R3c", "property": "phonon spectrum", "method": {"name": "harmonic phonons by finite displacements in r²SCAN", "program": "The DFT code for the forces and phonopy 4.13 for the interpolation, with our own scripts for the force constants and sums", "known_error": "In our tests of r²SCAN on insulators without moments, the highest optical frequency at Γ, without any longitudinal shift, was typically 1.3% from the measured one (91 crystals) and the entropy at 298 K 1.2% (62), with nine in ten within about 6 and 4%, but one soft polar mode was 30% too low."}, "notes": ["The force constants are from frozen waves at 4 distinct wavevectors, on a superlattice that is at least 15 Å across.", "The LO–TO splitting is from Born charges and ε∞ found by perturbation theory with r²SCAN.", "The sums over the modes are given whether or not the crystal survives to each temperature, and leave out anharmonicity and thermal expansion.", "An instability between the calculated wavevectors could be missed, as could a weak one to a uniform strain.", "The Debye temperature is that of a Debye spectrum with the same mean frequency, and can lie far from the usual one, which rests on the sound waves.", "The dispersion's lines are in the reciprocal axes of the conventional cell, and run from Γ up to the wave that doubles the primitive cell. A point with * is interpolated, which is least sure for the lowest branches, and can make a real mode imaginary. At ζ = 0 the longitudinal modes have their shift for that direction.", "Wavevectors q are in the reciprocal axes of the conventional cell.", "The remaining notes are on the crystal's structure and ground state.", "The gap in r²SCAN is typically 20 to 30% too narrow, by our tests."], "structure": {"cell": {"a": 9.64, "c": 17.042}, "sites": [["K", "18b", 0.044, 0.4275, 0], ["Cu", "6a", 0, 0, 0.0567], ["C", "6a", 0, 0, 0.1712], ["C", "18b", 0.0171, 0.1971, 0.5198], ["N", "6a", 0, 0, 0.2399], ["N", "18b", 0.0107, 0.3803, 0.1684]], "relaxed_in": "r²SCAN", "starting_structure": "a calculated one from the Materials Project"}, "values": {"has_imaginary_modes": false, "highest_frequency_cm-1": 2145, "optical_frequencies_at_gamma_cm-1": [48, 48, 59, 61, 61, 66, 72, 72, 77, 87, 94, 100, 100, 103, 103, 108, 109, 109, 122, 122, 125, 132, 132, 138, 138, 140, 147, 147, 152, 154, 154, 173, 173, 183, 184, 191, 191, 254, 255, 263, 263, 265, 265, 325, 325, 343, 343, 344, 344, 359, 360, 401, 402, 403, 403, 403, 403, 411, 411, 412, 412, 2111, 2112, 2113, 2113, 2115, 2115, 2143, 2145], "frequencies_at_zone_boundary_cm-1": {"q = (1/2, 0, 1/2)": [32, 32, 40, 40, 57, 57, 65, 65, 71, 71, 82, 82, 87, 87, 95, 95, 104, 104, 111, 111, 115, 115, 121, 121, 132, 132, 137, 137, 149, 149, 152, 152, 157, 157, 174, 174, 184, 184, 197, 197, 254, 254, 263, 263, 265, 265, 325, 325, 342, 342, 344, 344, 360, 360, 401, 401, 402, 402, 403, 403, 412, 412, 413, 413, 2111, 2111, 2114, 2114, 2120, 2120, 2144, 2144], "q = (0, 1/2, 1)": [39, 42, 50, 50, 51, 59, 62, 63, 71, 72, 73, 83, 84, 90, 91, 97, 100, 103, 105, 112, 114, 115, 120, 125, 126, 132, 136, 141, 145, 149, 154, 156, 161, 165, 177, 178, 181, 184, 186, 199, 254, 254, 262, 264, 265, 265, 325, 326, 342, 343, 343, 344, 360, 360, 401, 401, 402, 402, 403, 403, 412, 412, 412, 413, 2112, 2112, 2113, 2115, 2117, 2120, 2144, 2144], "q = (0, 0, 3/2)": [45, 45, 45, 45, 57, 57, 66, 66, 66, 66, 82, 82, 82, 82, 82, 82, 105, 105, 105, 105, 105, 105, 133, 133, 138, 138, 138, 138, 152, 152, 158, 158, 158, 158, 182, 182, 182, 182, 184, 184, 255, 255, 264, 264, 264, 264, 326, 326, 344, 344, 344, 344, 358, 358, 401, 401, 402, 402, 402, 402, 413, 413, 413, 413, 2114, 2114, 2114, 2114, 2116, 2116, 2144, 2144]}, "dispersion_cm-1": {"(ζ, 0, 0)": {"ζ = 0": [0, 0, 0, 48, 51, 59, 61, 61, 66, 72, 77, 78, 87, 94, 100, 101, 103, 104, 108, 109, 114, 122, 122, 125, 131, 133, 138, 140, 147, 147, 152, 152, 154, 156, 173, 183, 185, 186, 191, 203, 254, 255, 263, 263, 265, 265, 325, 325, 343, 343, 344, 344, 359, 360, 401, 402, 403, 403, 403, 403, 411, 412, 412, 412, 2111, 2112, 2113, 2114, 2115, 2125, 2143, 2145], "ζ = 3/4*": [32, 38, 49, 49, 54, 57, 59, 65, 68, 72, 72, 79, 83, 88, 90, 97, 100, 106, 106, 111, 112, 116, 117, 128, 132, 132, 139, 140, 148, 149, 155, 155, 159, 160, 176, 177, 181, 185, 188, 199, 254, 255, 263, 263, 265, 265, 325, 326, 343, 343, 344, 344, 359, 359, 401, 401, 402, 402, 403, 403, 412, 412, 412, 413, 2112, 2113, 2114, 2114, 2117, 2119, 2143, 2144], "ζ = 3/2": [39, 42, 50, 50, 51, 59, 62, 63, 71, 72, 73, 83, 84, 90, 91, 97, 100, 103, 105, 112, 114, 115, 120, 125, 126, 132, 136, 141, 145, 149, 154, 156, 161, 165, 177, 178, 181, 184, 186, 199, 254, 254, 262, 264, 265, 265, 325, 326, 342, 343, 343, 344, 360, 360, 401, 401, 402, 402, 403, 403, 412, 412, 412, 413, 2112, 2112, 2113, 2115, 2117, 2120, 2144, 2144]}, "(ζ, ζ, 0)": {"ζ = 0": [0, 0, 0, 48, 51, 59, 61, 61, 66, 72, 77, 78, 87, 94, 100, 101, 103, 104, 108, 109, 114, 122, 122, 125, 131, 133, 138, 140, 147, 147, 152, 152, 154, 156, 173, 183, 185, 186, 191, 203, 254, 255, 263, 263, 265, 265, 325, 325, 343, 343, 344, 344, 359, 360, 401, 402, 403, 403, 403, 403, 411, 412, 412, 412, 2111, 2112, 2113, 2114, 2115, 2125, 2143, 2145], "ζ = 1/3*": [35, 42, 45, 48, 52, 59, 62, 65, 71, 74, 77, 84, 85, 86, 89, 93, 105, 108, 108, 111, 115, 117, 118, 123, 129, 131, 136, 140, 145, 149, 153, 154, 158, 164, 175, 179, 183, 184, 190, 195, 254, 254, 263, 264, 265, 265, 325, 325, 342, 343, 343, 344, 360, 361, 401, 401, 402, 402, 403, 403, 411, 412, 412, 413, 2111, 2112, 2114, 2115, 2118, 2119, 2144, 2144], "ζ = 1/2": [39, 42, 50, 50, 51, 59, 62, 63, 71, 72, 73, 83, 84, 90, 91, 97, 100, 103, 105, 112, 114, 115, 120, 125, 126, 132, 136, 141, 145, 149, 154, 156, 161, 165, 177, 178, 181, 184, 186, 199, 254, 254, 262, 264, 265, 265, 325, 326, 342, 343, 343, 344, 360, 360, 401, 401, 402, 402, 403, 403, 412, 412, 412, 413, 2112, 2112, 2113, 2115, 2117, 2120, 2144, 2144]}, "(0, 0, ζ)": {"ζ = 0": [0, 0, 0, 48, 48, 59, 61, 61, 71, 72, 72, 78, 87, 95, 100, 100, 103, 103, 108, 109, 109, 122, 122, 125, 131, 131, 138, 138, 145, 147, 147, 152, 154, 154, 173, 173, 185, 191, 191, 222, 254, 255, 263, 263, 265, 265, 325, 326, 343, 343, 344, 344, 359, 360, 401, 402, 403, 403, 403, 403, 411, 411, 412, 412, 2112, 2113, 2113, 2115, 2115, 2120, 2143, 2145], "ζ = 3/4*": [22, 22, 51, 51, 51, 56, 63, 63, 67, 69, 69, 78, 78, 86, 88, 97, 97, 106, 107, 107, 115, 121, 121, 131, 132, 132, 141, 141, 147, 151, 151, 151, 157, 157, 175, 175, 180, 188, 188, 210, 254, 255, 262, 262, 265, 265, 325, 327, 343, 343, 344, 344, 358, 359, 401, 402, 402, 402, 403, 403, 412, 412, 413, 413, 2113, 2113, 2113, 2115, 2115, 2118, 2143, 2145], "ζ = 3/2": [45, 45, 45, 45, 57, 57, 66, 66, 66, 66, 82, 82, 82, 82, 82, 82, 105, 105, 105, 105, 105, 105, 133, 133, 138, 138, 138, 138, 152, 152, 158, 158, 158, 158, 182, 182, 182, 182, 184, 184, 255, 255, 264, 264, 264, 264, 326, 326, 344, 344, 344, 344, 358, 358, 401, 401, 402, 402, 402, 402, 413, 413, 413, 413, 2114, 2114, 2114, 2114, 2116, 2116, 2144, 2144]}}, "density_of_states": {"bin_width_cm-1": 200, "percent_of_modes": [55, 20, 14, 0, 0, 0, 0, 0, 0, 0, 11]}, "mean_frequency_cm-1": 415, "mean_frequency_by_element_cm-1": {"K": 108, "Cu": 166, "C": 637, "N": 484}, "debye_temperature_of_the_mean_frequency_K": 796, "widest_gap_cm-1": 1698, "branch_groups": [{"branches": 34, "range_cm-1": [0, 165], "kinetic_energy_percent": {"K": 48, "N": 31, "Cu": 12}}, {"branches": 6, "range_cm-1": [172, 222], "kinetic_energy_percent": {"N": 65, "K": 25}}, {"branches": 2, "range_cm-1": [254, 255], "kinetic_energy_percent": {"C": 71, "N": 28}}, {"branches": 4, "range_cm-1": [262, 265], "kinetic_energy_percent": {"C": 74, "N": 24}}, {"branches": 2, "range_cm-1": [325, 327], "kinetic_energy_percent": {"C": 38, "N": 32, "Cu": 30}}, {"branches": 4, "range_cm-1": [342, 345], "kinetic_energy_percent": {"C": 46, "Cu": 31, "N": 22}}, {"branches": 2, "range_cm-1": [358, 361], "kinetic_energy_percent": {"N": 48, "C": 47}}, {"branches": 6, "range_cm-1": [401, 403], "kinetic_energy_percent": {"C": 83, "N": 17}}, {"branches": 4, "range_cm-1": [411, 413], "kinetic_energy_percent": {"C": 70, "N": 28}}, {"branches": 6, "range_cm-1": [2111, 2125], "kinetic_energy_percent": {"C": 55, "N": 45}}, {"branches": 2, "range_cm-1": [2143, 2145], "kinetic_energy_percent": {"C": 55, "N": 45}}], "zero_point_energy_meV_per_atom": 77.2, "vibrational_free_energy_meV_per_atom": {"50 K": 76, "100 K": 73, "200 K": 56, "298 K": 30, "600 K": -86, "1000 K": -293}, "vibrational_entropy_J_per_K_mol_atoms": {"50 K": 4.0, "100 K": 10.6, "200 K": 21.3, "298 K": 28.9, "600 K": 43.7, "1000 K": 55.3}, "isochoric_heat_capacity_J_per_K_mol_atoms": {"50 K": 6.7, "100 K": 12.5, "200 K": 18.1, "298 K": 20.1, "600 K": 22.0, "1000 K": 23.3}, "isochoric_specific_heat_at_298_K_J_per_g_K": 0.845, "mean_on_site_force_constant_N_per_m": {"K": 32, "Cu": 166, "C": 646, "N": 591}, "rms_displacement_along_one_axis_at_298_K_Å": {"K": 0.188, "Cu": 0.162, "C": 0.165, "N": 0.194}, "rms_displacement_along_one_axis_at_0_K_Å": {"K": 0.071, "Cu": 0.056, "C": 0.075, "N": 0.086}, "rms_displacement_by_axis_at_298_K_Å": {"K": {"c": 0.161, "perpendicular to c": 0.201}, "Cu": {"c": 0.163, "perpendicular to c": 0.161}, "C": {"c": 0.159, "perpendicular to c": 0.168}, "N": {"c": 0.183, "perpendicular to c": 0.199}}}, "measured": ["Measured: highest zone-centre phonon 2094 cm⁻¹ (polarized infrared spectroscopy)."], "ground_state": {"method": "r²SCAN", "program": "dft", "energy_above_hull_meV_per_atom": 44, "magnetic_order": "none"}, "notes_on_the_results": {"notes": ["The optical frequencies at Γ are without the shift of the longitudinal modes, which takes none above the highest.", "The zone's boundary is listed only where a wave doubles the cell. The softest mode there has 54% of its kinetic energy on K, 17% on N, 17% on Cu and 12% on C, and moves the atoms mostly perpendicular to c. K moves furthest."]}, "run_times": {"this_property": ["r²SCAN single point (24 atoms, 32 k-points): 24 s on 4 vCPUs (AMD EPYC).", "r²SCAN single point, 109 runs: from 10 s (24 atoms, 32 k-points) to 29 s (48 atoms, 16 k-points) on 16 vCPUs, summing to 34 min.", "r²SCAN DFPT permittivity and Born charges with their ground state (24 atoms, 3×3×3 k-mesh, further k-points of its own for the field's response): 18 s on 16 vCPUs (AMD EPYC).", "phonopy, phonon spectrum and thermal properties from given force constants (24 atoms): 4 s on 4 vCPUs (AMD EPYC).", "phonopy, phonon density of states from given force constants (24 atoms): 3 s on 4 vCPUs (AMD EPYC).", "phonopy, phonon dispersion from given force constants (24 atoms): 2 s on 4 vCPUs (AMD EPYC).", "Together these used 9.2 vCPU-hours."]}}